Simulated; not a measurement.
{"material": "amorphous Al₀.₉Zn₀.₁O₁.₄₅ on monolayer WS₂", "family": "amorphous insulators on monolayer channels", "design": {"channel": "WS2", "host": "Al", "guest": "Zn", "share": 0.1, "nitrogen": 0}, "what": "one periodic stack of amorphous Al₀.₉Zn₀.₁O₁.₄₅ and monolayer WS₂, with two interfaces", "formula": "Al50W12Zn6H8O85S24", "method": "A stack is periodic, with one perfect trigonal prismatic sheet of 12 formula units between the two faces of a film of the insulator. The film was melted and quenched alone by the learned potential PET-MAD, with every mass set to 25 u, and four hydrogens on each face, which extra anions balance (two H₂O in an oxide). Restraints kept it within 21 Å, the anions apart, and each hydrogen on an anion near its face. That potential, with D3's dispersion, laid the sheet on the film and set the stack's height. Then r²SCAN+rVV10 relaxed its atoms for up to about eight steps at Γ, and r²SCAN at one other k-point lined up the sheet and the film's middle by the potentials at their atoms. The insulator's edges are medians over 6 cells of the glass alone, which PET-MAD quenched and r²SCAN relaxed. They are from PBE0 with 1/ε∞ of exact exchange, in one snapshot of PET-MAD's zero-point and 300 K vibrations. The sheet is cut from the 2H crystal, as r²SCAN+rVV10 relaxes that. Its edges are the free sheet's in HSE06, each moved as spin–orbit coupling moves r²SCAN's. The code is our DFT code, but for the crystal, the spin–orbit shifts and the glass's ε∞, which are VASP's.", "check_against_measurements": {"summary": "This method failed its check, against 20 barriers for holes by photoemission on MoS₂ and WS₂ of one or more layers. A change of insulator was 1.31 eV off (root mean square), where 0.5 was allowed and predicting no change gives 1.28. The values were 1.0 eV off, and the worst, one each of TiO₂ and ZnO, 2.5 eV. Three changes of channel on silica were 0.95 eV off, against 0.57. Six conduction edges by internal photoemission were from 0.4 eV too low to 1.4 eV too high. These figures are from before hydrogen was tethered to the anions in the melt. The channel's gap, which the barrier for electrons subtracts, is unchecked, as are the density, the permittivity and the bonds.", "properties": {}}, "caveats": ["The barriers rest on the dipoles of the film's faces, which the potential and the assumed amount of hydrogen set, and the standard errors leave that out. The potential feels no long-range field, and nothing keeps a film unpolarised. So a stack's barriers are for the film's middle, between faces whose own can differ by 2 eV. An insulator that is grown on a sheet may meet it quite differently, and its screening of the sheet's gap isn't included.", "A stack has a gap if r²SCAN gives it over 0.3 eV at its one k-point. The others are averaged in, and the mean is unsound if they are the majority.", "By our own rule, a cell is partly crystallised if its cations' strongest Bragg peak is over half a perfect crystal's. Glassy ones have 0.15 to 0.4 of it, and some lie between.", "The hybrid's gaps of these glasses can miss those of real films by about 2 eV either way. Silica's is 9.9 eV against a measured 8.9 (Afanas'ev and Stesmans, 2000).", "The quick quench leaves defects in some films, such as molecules of water, or silicon with under four anions."], "against_photoemission": "This very pair wasn't compared. In the check's Al₂O₃ on monolayer WS₂, the barrier for holes is 0.32 eV above one group's measured value. This design may miss by another amount.", "this_stack": {"electron_barrier_ev": 1.281, "hole_barrier_ev": 3.448, "r2scan_gap_at_one_k_point_ev": 2.401}, "mean_of_all_stacks": {"electron_barrier_ev": 1.627, "hole_barrier_ev": 3.103, "percent_with_a_gap": 100.0}, "partly_crystallised": false, "strongest_bragg_peak_of_the_cations": 0.208, "closest_pair_across_without_hydrogen": {"atoms": "S–O", "angstrom": 2.73}, "hydrogens_on_no_anion": 0, "quench_ps": 15.0, "structure_from_learned_potential": {"lattice_angstrom": [[10.97, 0.0, 0.0], [-5.485, 9.5, 0.0], [0.0, 0.0, 23.938]], "sites_fractional": [["W", 0.2199, 0.6929, 0.0536], ["S", 0.8842, 0.3602, 0.987], ["S", 0.8839, 0.3595, 0.1171], ["W", 0.3838, 0.0252, 0.0521], ["S", 0.0552, 0.6933, 0.9899], ["S", 0.0512, 0.6922, 0.119], ["W", 0.2182, 0.1919, 0.0513], ["S", 0.8857, 0.8584, 0.9876], ["S", 0.8839, 0.8601, 0.1179], ["W", 0.3845, 0.5267, 0.0519], ["S", 0.0506, 0.1922, 0.9863], ["S", 0.0524, 0.1918, 0.1157], ["W", 0.5504, 0.8592, 0.0516], ["S", 0.2168, 0.5256, 0.9873], ["S", 0.2172, 0.5241, 0.118], ["W", 0.5506, 0.3589, 0.0523], ["S", 0.2165, 0.0238, 0.9867], ["S", 0.2183, 0.0275, 0.1177], ["W", 0.7171, 0.6927, 0.0525], ["S", 0.3848, 0.3597, 0.9866], ["S", 0.3844, 0.3596, 0.1166], ["W", 0.8839, 0.0255, 0.0518], ["S", 0.5515, 0.6925, 0.9863], ["S", 0.5505, 0.6934, 0.1174], ["W", 0.7174, 0.1923, 0.0522], ["S", 0.3829, 0.8582, 0.9861], ["S", 0.3859, 0.8606, 0.1182], ["W", 0.8849, 0.5263, 0.0529], ["S", 0.551, 0.1927, 0.9871], ["S", 0.5505, 0.1928, 0.1176], ["W", 0.0521, 0.8594, 0.0535], ["S", 0.7174, 0.5256, 0.9881], ["S", 0.7169, 0.5258, 0.1179], ["W", 0.0509, 0.3591, 0.0521], ["S", 0.718, 0.0264, 0.9865], ["S", 0.7176, 0.0261, 0.1171], ["Al", 0.1621, 0.4532, 0.6976], ["O", 0.2397, 0.2719, 0.2306], ["O", 0.4303, 0.35, 0.4986], ["O", 0.2021, 0.3639, 0.541], ["O", 0.9751, 0.9235, 0.2856], ["Al", 0.1423, 0.7866, 0.67], ["O", 0.5495, 0.3465, 0.6317], ["O", 0.6944, 0.6601, 0.7068], ["Al", 0.6293, 0.9791, 0.7843], ["O", 0.2913, 0.7735, 0.6513], ["Al", 0.8891, 0.8922, 0.8255], ["Al", 0.6177, 0.0352, 0.2909], ["O", 0.0669, 0.9517, 0.8446], ["O", 0.5647, 0.2264, 0.7827], ["Al", 0.9574, 0.2774, 0.4526], ["O", 0.2006, 0.4604, 0.2559], ["O", 0.9156, 0.8223, 0.7586], ["Zn", 0.3923, 0.7032, 0.6002], ["O", 0.4732, 0.9168, 0.7455], ["O", 0.0482, 0.1935, 0.3154], ["O", 0.7443, 0.7465, 0.861], ["O", 0.9951, 0.8555, 0.4348], ["O", 0.8593, 0.9916, 0.3835], ["O", 0.1826, 0.1311, 0.4034], ["Al", 0.6628, 0.7016, 0.546], ["O", 0.2873, 0.6226, 0.3419], ["Al", 0.1115, 0.4552, 0.5632], ["Al", 0.6882, 0.9667, 0.4006], ["O", 0.4544, 0.8609, 0.5328], ["O", 0.1194, 0.3702, 0.4123], ["O", 0.4491, 0.8854, 0.2906], ["O", 0.909, 0.6304, 0.8932], ["O", 0.321, 0.0409, 0.2557], ["O", 0.3845, 0.561, 0.4487], ["Al", 0.2125, 0.9593, 0.5487], ["O", 0.2809, 0.3958, 0.7092], ["O", 0.2953, 0.3192, 0.8373], ["O", 0.0996, 0.4854, 0.6333], ["Al", 0.1015, 0.5696, 0.8075], ["O", 0.2267, 0.6209, 0.5424], ["O", 0.9289, 0.2258, 0.215], ["Al", 0.8773, 0.4556, 0.3732], ["Al", 0.3765, 0.4678, 0.5139], ["O", 0.9572, 0.3439, 0.5218], ["O", 0.4439, 0.2051, 0.3452], ["Al", 0.1483, 0.8843, 0.8012], ["Al", 0.6399, 0.2158, 0.4006], ["O", 0.3011, 0.1485, 0.7676], ["Al", 0.2937, 0.7637, 0.4994], ["O", 0.897, 0.9007, 0.6466], ["O", 0.243, 0.615, 0.8558], ["Al", 0.3225, 0.0877, 0.3928], ["Al", 0.8161, 0.0134, 0.6176], ["O", 0.9458, 0.6154, 0.4094], ["O", 0.7609, 0.3593, 0.7079], ["Zn", 0.8101, 0.6743, 0.428], ["Al", 0.4614, 0.2014, 0.2704], ["Al", 0.5807, 0.304, 0.7078], ["Al", 0.0813, 0.1818, 0.5375], ["Al", 0.9232, 0.4477, 0.6697], ["O", 0.2067, 0.8949, 0.7296], ["O", 0.2102, 0.866, 0.4909], ["Al", 0.1816, 0.2754, 0.3674], ["O", 0.454, 0.6701, 0.6819], ["O", 0.6375, 0.0764, 0.3631], ["O", 0.0456, 0.1443, 0.7494], ["Al", 0.3727, 0.4469, 0.2677], ["Zn", 0.3592, 0.8187, 0.8571], ["O", 0.4827, 0.6088, 0.7929], ["Al", 0.0019, 0.0136, 0.4281], ["Al", 0.4828, 0.2295, 0.507], ["Al", 0.6348, 0.9647, 0.5317], ["O", 0.9163, 0.057, 0.8566], ["O", 0.9925, 0.1381, 0.6009], ["Al", 0.7993, 0.854, 0.7106], ["Al", 0.0646, 0.0113, 0.6202], ["Al", 0.3668, 0.7513, 0.7123], ["O", 0.9847, 0.4562, 0.3222], ["O", 0.8291, 0.3041, 0.4207], ["O", 0.1612, 0.7231, 0.2685], ["O", 0.6909, 0.3759, 0.3624], ["Al", 0.6082, 0.755, 0.828], ["Al", 0.2177, 0.2133, 0.7214], ["O", 0.7296, 0.108, 0.5795], ["O", 0.9887, 0.1376, 0.4734], ["O", 0.5481, 0.3859, 0.8671], ["O", 0.2263, 0.1485, 0.6525], ["Al", 0.1113, 0.7807, 0.4222], ["O", 0.5572, 0.8776, 0.8482], ["O", 0.3834, 0.1061, 0.5616], ["Al", 0.5559, 0.6534, 0.419], ["O", 0.2085, 0.6002, 0.7434], ["O", 0.7077, 0.8737, 0.5688], ["Al", 0.4436, 0.2994, 0.8047], ["Al", 0.692, 0.4437, 0.5855], ["O", 0.2108, 0.6832, 0.4357], ["Zn", 0.1206, 0.1507, 0.8362], ["Al", 0.5, 0.557, 0.7216], ["Al", 0.8411, 0.6403, 0.737], ["O", 0.4583, 0.1247, 0.6867], ["O", 0.6154, 0.1807, 0.2566], ["Al", 0.3908, 0.0368, 0.7539], ["O", 0.836, 0.416, 0.6043], ["O", 0.064, 0.7045, 0.8141], ["Al", 0.2441, 0.5559, 0.4088], ["O", 0.9491, 0.4107, 0.8116], ["O", 0.75, 0.0003, 0.278], ["Al", 0.1443, 0.5676, 0.2912], ["Al", 0.3949, 0.1749, 0.6301], ["O", 0.7733, 0.5091, 0.7882], ["O", 0.7239, 0.8818, 0.7763], ["O", 0.5081, 0.3815, 0.2675], ["Al", 0.5388, 0.4045, 0.3441], ["O", 0.6946, 0.0318, 0.4662], ["Zn", 0.726, 0.5581, 0.8587], ["O", 0.5053, 0.4, 0.7393], ["Al", 0.8989, 0.016, 0.3098], ["O", 0.4794, 0.6042, 0.5599], ["Al", 0.7761, 0.3377, 0.784], ["O", 0.6836, 0.7247, 0.4715], ["O", 0.979, 0.335, 0.7071], ["O", 0.1317, 0.8852, 0.6131], ["Al", 0.791, 0.2788, 0.5564], ["O", 0.2394, 0.9102, 0.3695], ["O", 0.6595, 0.3119, 0.529], ["O", 0.7428, 0.6091, 0.5654], ["O", 0.4749, 0.1466, 0.4423], ["O", 0.1172, 0.0457, 0.5433], ["O", 0.5627, 0.7926, 0.3779], ["O", 0.7658, 0.1545, 0.7822], ["O", 0.4881, 0.6279, 0.2697], ["O", 0.6221, 0.5642, 0.3821], ["O", 0.7839, 0.0205, 0.6897], ["O", 0.3268, 0.9574, 0.8251], ["O", 0.9713, 0.6312, 0.6893], ["Al", 0.8987, 0.1653, 0.7344], ["O", 0.3497, 0.3906, 0.3427], ["Zn", 0.3116, 0.4946, 0.8381], ["Al", 0.2779, 0.8868, 0.2924], ["Al", 0.4568, 0.7326, 0.3129], ["Al", 0.0845, 0.2819, 0.2492], ["H", 0.8527, 0.1319, 0.2232], ["H", 0.7066, 0.2618, 0.2488], ["H", 0.2397, 0.1834, 0.2302], ["H", 0.9289, 0.8341, 0.267], ["H", 0.49, 0.3808, 0.8983], ["H", 0.9816, 0.6646, 0.857], ["H", 0.8645, 0.1048, 0.8488], ["H", 0.9311, 0.7173, 0.9115]]}, "structure_after_r2scan": {"lattice_angstrom": [[10.97, 0.0, 0.0], [-5.485, 9.5, 0.0], [0.0, 0.0, 23.938]], "sites_fractional": [["W", 0.239, 0.6988, 0.0523], ["S", 0.9045, 0.3669, 0.985], ["S", 0.9042, 0.3664, 0.1162], ["W", 0.4038, 0.0319, 0.0509], ["S", 0.0755, 0.6994, 0.9874], ["S", 0.0712, 0.699, 0.1176], ["W", 0.2376, 0.1981, 0.0502], ["S", 0.9046, 0.8645, 0.9857], ["S", 0.904, 0.8663, 0.1166], ["W", 0.4043, 0.5326, 0.0516], ["S", 0.0712, 0.1994, 0.9845], ["S", 0.0715, 0.1978, 0.1148], ["W", 0.571, 0.8657, 0.0503], ["S", 0.2382, 0.5324, 0.9861], ["S", 0.237, 0.5307, 0.1173], ["W", 0.5704, 0.3649, 0.0517], ["S", 0.2372, 0.031, 0.985], ["S", 0.2379, 0.033, 0.1166], ["W", 0.7368, 0.6988, 0.0513], ["S", 0.4047, 0.3665, 0.986], ["S", 0.4038, 0.3648, 0.1166], ["W", 0.904, 0.0322, 0.0501], ["S", 0.57, 0.6979, 0.9852], ["S", 0.571, 0.7002, 0.1168], ["W", 0.7379, 0.1993, 0.0507], ["S", 0.4026, 0.8643, 0.9851], ["S", 0.4061, 0.8668, 0.1169], ["W", 0.9049, 0.5329, 0.0512], ["S", 0.5705, 0.1988, 0.9854], ["S", 0.5706, 0.198, 0.1166], ["W", 0.0717, 0.8657, 0.0515], ["S", 0.7353, 0.5304, 0.9871], ["S", 0.7376, 0.5324, 0.1171], ["W", 0.0706, 0.3655, 0.0508], ["S", 0.7376, 0.0328, 0.9846], ["S", 0.7374, 0.0318, 0.1157], ["Al", 0.1575, 0.452, 0.6981], ["O", 0.2361, 0.2672, 0.2312], ["O", 0.4259, 0.3486, 0.4991], ["O", 0.1967, 0.3623, 0.5411], ["O", 0.9687, 0.9182, 0.2874], ["Al", 0.138, 0.7865, 0.6706], ["O", 0.5451, 0.3466, 0.6316], ["O", 0.6904, 0.6602, 0.7068], ["Al", 0.6247, 0.9795, 0.7846], ["O", 0.2861, 0.7722, 0.6516], ["Al", 0.8865, 0.8948, 0.825], ["Al", 0.6111, 0.0313, 0.2912], ["O", 0.0634, 0.9516, 0.8446], ["O", 0.5611, 0.2268, 0.7826], ["Al", 0.9499, 0.2736, 0.4526], ["O", 0.1938, 0.4546, 0.2564], ["O", 0.9115, 0.822, 0.7585], ["Zn", 0.3867, 0.7015, 0.6006], ["O", 0.4692, 0.9167, 0.7452], ["O", 0.0428, 0.1894, 0.3159], ["O", 0.7425, 0.7488, 0.861], ["O", 0.9886, 0.8521, 0.4362], ["O", 0.8527, 0.988, 0.3841], ["O", 0.176, 0.1273, 0.404], ["Al", 0.6575, 0.7001, 0.5464], ["O", 0.2809, 0.6177, 0.3424], ["Al", 0.1057, 0.4531, 0.5633], ["Al", 0.6815, 0.9636, 0.4007], ["O", 0.4488, 0.8582, 0.5329], ["O", 0.1128, 0.3666, 0.4127], ["O", 0.4423, 0.8817, 0.2912], ["O", 0.911, 0.6422, 0.8946], ["O", 0.314, 0.0377, 0.2569], ["O", 0.3777, 0.558, 0.4492], ["Al", 0.2071, 0.9571, 0.5491], ["O", 0.2754, 0.3939, 0.7098], ["O", 0.294, 0.32, 0.8384], ["O", 0.0939, 0.4821, 0.6335], ["Al", 0.0978, 0.5686, 0.8085], ["O", 0.2202, 0.619, 0.5427], ["O", 0.9262, 0.2137, 0.2131], ["Al", 0.8704, 0.4519, 0.3735], ["Al", 0.3711, 0.4658, 0.5143], ["O", 0.9515, 0.3415, 0.5217], ["O", 0.4377, 0.2015, 0.3462], ["Al", 0.1463, 0.885, 0.8017], ["Al", 0.6323, 0.2125, 0.4004], ["O", 0.2975, 0.1496, 0.7679], ["Al", 0.2877, 0.7615, 0.4995], ["O", 0.8921, 0.9003, 0.6466], ["O", 0.2401, 0.6139, 0.8565], ["Al", 0.3153, 0.0833, 0.3933], ["Al", 0.8109, 0.0121, 0.6177], ["O", 0.9388, 0.6123, 0.4093], ["O", 0.7569, 0.3591, 0.708], ["Zn", 0.8037, 0.6718, 0.4284], ["Al", 0.4547, 0.1982, 0.2716], ["Al", 0.5771, 0.3045, 0.7079], ["Al", 0.0762, 0.1804, 0.5374], ["Al", 0.919, 0.4468, 0.6697], ["O", 0.2031, 0.8954, 0.7299], ["O", 0.2049, 0.8643, 0.4911], ["Al", 0.1756, 0.2722, 0.368], ["O", 0.4488, 0.6687, 0.682], ["O", 0.6301, 0.0729, 0.3633], ["O", 0.04, 0.1417, 0.7491], ["Al", 0.3673, 0.4425, 0.2683], ["Zn", 0.354, 0.8177, 0.8559], ["O", 0.48, 0.6098, 0.7931], ["Al", 0.9949, 0.0097, 0.4288], ["Al", 0.4776, 0.2272, 0.5073], ["Al", 0.6292, 0.9629, 0.532], ["O", 0.9156, 0.06, 0.8563], ["O", 0.9872, 0.1368, 0.6006], ["Al", 0.7956, 0.8541, 0.7108], ["Al", 0.0598, 0.0109, 0.6203], ["Al", 0.362, 0.7504, 0.7125], ["O", 0.9783, 0.4519, 0.3228], ["O", 0.8217, 0.3006, 0.421], ["O", 0.1558, 0.7182, 0.2691], ["O", 0.6846, 0.3729, 0.3624], ["Al", 0.6055, 0.756, 0.8284], ["Al", 0.2122, 0.2115, 0.7216], ["O", 0.7242, 0.1064, 0.5798], ["O", 0.9827, 0.135, 0.4736], ["O", 0.5486, 0.3894, 0.8662], ["O", 0.2217, 0.1472, 0.6527], ["Al", 0.1039, 0.777, 0.4225], ["O", 0.5527, 0.8776, 0.848], ["O", 0.3781, 0.1046, 0.5621], ["Al", 0.5491, 0.6506, 0.4195], ["O", 0.2042, 0.5991, 0.7438], ["O", 0.7021, 0.8722, 0.5693], ["Al", 0.4414, 0.3009, 0.8047], ["Al", 0.6879, 0.4431, 0.5854], ["O", 0.2031, 0.6794, 0.4362], ["Zn", 0.1197, 0.1512, 0.837], ["Al", 0.4964, 0.5572, 0.7218], ["Al", 0.8369, 0.6403, 0.7368], ["O", 0.4545, 0.1252, 0.6867], ["O", 0.6084, 0.1771, 0.2576], ["Al", 0.3873, 0.0378, 0.7539], ["O", 0.8312, 0.4147, 0.6044], ["O", 0.0656, 0.7064, 0.8151], ["Al", 0.2369, 0.5523, 0.4094], ["O", 0.9443, 0.4104, 0.8132], ["O", 0.7433, 0.9961, 0.2791], ["Al", 0.1376, 0.5621, 0.2915], ["Al", 0.3905, 0.1748, 0.6303], ["O", 0.7723, 0.5106, 0.7884], ["O", 0.7209, 0.883, 0.7765], ["O", 0.5033, 0.3787, 0.2685], ["Al", 0.5332, 0.402, 0.3448], ["O", 0.6892, 0.029, 0.4665], ["Zn", 0.7271, 0.5612, 0.8588], ["O", 0.5021, 0.4009, 0.7393], ["Al", 0.8929, 0.0121, 0.3104], ["O", 0.4738, 0.6021, 0.5603], ["Al", 0.773, 0.3384, 0.7841], ["O", 0.6771, 0.7231, 0.4719], ["O", 0.9744, 0.3349, 0.7083], ["O", 0.1262, 0.8838, 0.6134], ["Al", 0.7858, 0.2773, 0.5565], ["O", 0.2325, 0.9061, 0.3698], ["O", 0.6543, 0.3103, 0.5292], ["O", 0.739, 0.6083, 0.5648], ["O", 0.4683, 0.1428, 0.4429], ["O", 0.1126, 0.0446, 0.5434], ["O", 0.556, 0.7893, 0.3782], ["O", 0.7616, 0.1544, 0.7823], ["O", 0.4805, 0.6236, 0.2701], ["O", 0.6156, 0.5606, 0.3832], ["O", 0.7791, 0.0206, 0.6897], ["O", 0.3253, 0.96, 0.8251], ["O", 0.9676, 0.6306, 0.6895], ["Al", 0.8941, 0.1646, 0.7348], ["O", 0.3436, 0.3866, 0.3432], ["Zn", 0.3091, 0.4946, 0.8384], ["Al", 0.271, 0.8824, 0.2928], ["Al", 0.4501, 0.7289, 0.3132], ["Al", 0.0803, 0.2758, 0.249], ["H", 0.847, 0.1231, 0.2236], ["H", 0.6987, 0.2582, 0.2486], ["H", 0.2351, 0.178, 0.2313], ["H", 0.9235, 0.831, 0.2675], ["H", 0.4901, 0.384, 0.8974], ["H", 0.983, 0.6703, 0.8598], ["H", 0.8644, 0.1089, 0.8495], ["H", 0.9306, 0.7324, 0.9094]]}, "definitions": "The barrier for holes is the channel's valence edge less the insulator's, and that for electrons is the insulator's conduction edge less the channel's. By our own rule, the glass's valence edge passes over one filled level for every 20 anions, which in oxides usually puts it 0.2 to 0.7 eV under the highest, and with nitrogen can put it further. Its conduction edge passes over up to as many empty levels that are spread over fewer than ten atoms.", "run_times": ["r²SCAN and HSE06 on the channel in our DFT code, 2 runs (3 to 12 atoms): 22 to 28 s each on 16 vCPUs (AMD EPYC, Intel Xeon).", "melt, quench and vibrations of the glass with PET-MAD, 6 runs (125 atoms): 2,875 to 2,987 s each on 4 vCPUs (AMD EPYC).", "r²SCAN relaxation of the glass in our DFT code, 6 runs (125 atoms): 141 to 419 s each on 16 vCPUs (AMD EPYC, Intel Xeon).", "levels of the glass in our DFT code, once with HSE06 and twice with dielectric-dependent PBE0, 6 runs (125 atoms): 167 to 326 s each on 16 vCPUs (AMD EPYC, Intel Xeon).", "melt and quench of the film with PET-MAD, 16 runs (149 atoms): 845 to 3,243 s each on 4 vCPUs (AMD EPYC, Intel Xeon).", "relaxation of the sheet on the film with PET-MAD and D3, 16 runs (185 atoms): 452 to 925 s each on 4 vCPUs (AMD EPYC).", "r²SCAN+rVV10 relaxation of the stack in our DFT code, 16 runs (185 atoms): 41 to 260 s each on 16 vCPUs (AMD EPYC, Intel Xeon)."]}